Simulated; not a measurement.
{"formula": "Mg0.125Zn0.875SiN2", "space_group": "Pna2_1", "property": "random alloy", "of": {"alloy": "Mg1-xZnxSiN2", "x": 0.875}, "method": {"name": "r²SCAN on a special quasirandom cell of 128 atoms, at 0 K and without the entropy of mixing; the gap is HSE06's without spin–orbit coupling, self-consistent on one k-point, plus what a dense mesh adds in the end members, and with degenerate band edges averaged", "program": "The DFT code, and icet 4.0 for the arrangement", "known_error": "In our tests on crystals other than halides to which it gave 4 to 6 eV, HSE06 missed 14 measured band gaps by 0.4 eV on average, nearly always too narrow, and 28 edges of absorption by as much, either way."}, "notes": ["In our tests two codes' mixing energies differed by up to 1.3 meV per atom, which here would be 0.05 eV in the interaction parameter.", "The cell holds only 4 Mg atoms, so it is a rough stand-in for a random alloy, above all for the bowing.", "The distances are means over each shared site's 4 nearest atoms.", "The formation energy is relative to hcp Zn, hcp Mg, diamond Si and N₂ molecules.", "Coordinates of k are in the reciprocal axes of the conventional cell."], "structure": {"cell": {"a": 5.239, "b": 6.276, "c": 5.018}, "sites": [[{"Mg": 0.125, "Zn": 0.875}, "4a", 0.0835, 0.1243, 0], ["Si", "4a", 0.0723, 0.6252, 0.0022], ["N", "4a", 0.0549, 0.5983, 0.3482], ["N", "4a", 0.108, 0.1524, 0.4074]], "relaxed_in": "r²SCAN", "starting_structure": "one between the relaxed MgSiN2 and ZnSiN2, both begun in the structure of MgSiN2, which is a calculated one from the Materials Project"}, "values": {"band_gap_eV": 4.91, "band_gap_with_spin_orbit_eV": 4.91, "gap_type": "indirect", "valence_top_at": "zone-boundary point k = (0, 0.5, 0.5)", "conduction_bottom_at": "Γ", "least_direct_gap_eV": 5.33, "bowing_at_this_x_eV": 0.28, "end_members_gaps_in_this_structure_eV": {"MgSiN2": 5.53, "ZnSiN2": 4.85}, "mixing_energy_meV_per_atom": -0.4, "interaction_parameter_eV_per_shared_site": -0.016, "formation_energy_eV_per_atom": -1.017, "density_g_per_cm3": 4.68, "volume_Å3_per_atom": 10.31, "volume_above_vegards_law_percent": 0.0, "mean_nearest_neighbour_distances_Å": {"Mg–N": 2.07, "Zn–N": 2.05}}, "ground_state": {"method": "r²SCAN", "program": "dft", "energy_above_hull_meV_per_atom": 0}, "notes_on_the_results": {"notes": ["The structure is the supercell's average, in MgSiN2's symmetry, and the atoms lie up to 0.05 Å from its sites. A learned potential took the relaxation's first steps, and DFT finished it."]}, "run_times": {"this_property": ["r²SCAN single point, 2 runs (16 atoms): 9 s (72 k-points, spin-polarised) and 10 s (240 k-points) on 4 vCPUs (AMD EPYC).", "r²SCAN relaxation (16 atoms, 72 k-points, 5 steps): 9 s on 4 vCPUs (AMD EPYC).", "r²SCAN single point with band energies (16 atoms, 72 k-points, bands at 93 k-points): 6 s on 16 vCPUs (AMD EPYC).", "r²SCAN single point with band energies (16 atoms, 72 k-points, bands at 15 k-points): 9 s on 4 vCPUs (AMD EPYC).", "The learned potential PET-MAD, first guess at the structure, which DFT may not use (16 atoms): 13 s on 4 vCPUs (Intel Xeon).", "r²SCAN single point, 4 runs (16 atoms): from 10 s (240 k-points) to 17 s (72 k-points, spin-polarised) on 4 vCPUs (AMD EPYC), summing to 59 s.", "r²SCAN relaxation (16 atoms, 72 k-points, 4 steps): 9 s on 4 vCPUs (AMD EPYC).", "r²SCAN relaxation (128 atoms, 2×2×2 k-mesh, 4 steps): 57 s on 16 vCPUs (AMD EPYC).", "r²SCAN single point with band energies, 2 runs: 8 s (16 atoms, 72 k-points, bands at 93 k-points) and 19 s (128 atoms, 1 k-point, bands at 3 k-points) on 16 vCPUs (AMD EPYC).", "r²SCAN single point with band energies, 5 runs (16 atoms): from 7 s (8 k-points, bands at 4 k-points) to 15 s (72 k-points, bands at 25 k-points) on 4 vCPUs (AMD EPYC), summing to 56 s.", "The learned potential PET-MAD, relaxations of the shaken end members, with the choice of their supercell (128 atoms): 40 s on 4 vCPUs (Intel Xeon).", "HSE06 single point with band energies, 4 runs (16 atoms, bands at 4 k-points): from 12 s (36 k-points) to 17 s (8 k-points) on 16 vCPUs (AMD EPYC), summing to 59 s.", "icet and the learned potential PET-MAD, search for a special quasirandom structure, and its relaxation to start DFT from (128 atoms): 36 s on 4 vCPUs (Intel Xeon).", "r²SCAN+SOC single point with band energies, 2 runs (16 atoms, 8 k-points, bands at 4 k-points): 17 to 18 s each on 4 vCPUs (AMD EPYC).", "HSE06 single point with unfolded bands (128 atoms, 1 k-point, bands at 3 k-points): 17 min on 16 vCPUs (AMD EPYC).", "Together these used 5.4 vCPU-hours.", "Its runs, timed or not, include those on its pure end members."]}}